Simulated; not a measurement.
{"film": "amorphous In–Ga–Zn oxide (In:Ga:Zn = 5:1:6)", "defect": "an oxygen vacancy", "method": "Plane-wave PAW DFT in VASP 6.6.1, with the potentials In_d, Ga_d_GW, Zn, O and H, at 450 eV, in a periodic amorphous cell of about 72 metal atoms, made self-consistent at the one k-point (¼, ¼, ¼). Each run begins with a rough one in PBEsol, which in a charged cell gives a BRMIX warning, as it starts from neutral atoms. Every run is a single point at a structure that r²SCAN relaxed in our DFT code, in a cell that a learned potential had quenched. A defect's structure is a minimum from a search about one site. It needn't be the lowest there, nor its charge the stable one. The cell has one defect for about 100 O, and a uniform background cancels any charge. Its O are matched to the perfect film's by the least movement, which also names any vacant site, and a distance from the defect is from the nearest of that site and its H. r²SCAN and LAK are meta-GGAs, and HSE06 is a screened hybrid. A quadrupole coupling, as NMR sees it, is C_Q = eQV_zz/h, where V_zz is the largest principal value in size of the electric field gradient at the nucleus, with the atoms at rest and no spin. η is that tensor's asymmetry, from 0 to 1, and near 1 the sign of C_Q means little. Q is 2.85783 for ²H, −25.58 for ¹⁷O, 772 for ¹¹⁵In, 107 for ⁷¹Ga and 122 for ⁶⁷Zn, in mb (Pyykkö, Mol. Phys. 116, 1328, 2018), the last good to 8%. The cores are frozen, so their polarisation is left out. The atoms described are any H, any hydroxyl's O, the nearest metal to any H on metal and, where electrons are trapped, the nearby metal or pair of metals whose spheres gain most s electrons in r²SCAN. Beside an H, those must also match the metals that hold the electrons in our DFT code. If that leaves no O or no metal, the most changed one is added, which is that within 4 Å whose 1s level the defect moves most, up or down. In, Ga and Zn count as bonded to O within 2.65, 2.35 and 2.5 Å, and to H within 2.45, 2.2 and 2.25, and H to O within 1.3.", "film's_making": "The film is modelled by 7 cubic, periodic and stoichiometric cells of 162 atoms, with no surface and no hydrogen of their own. A learned potential cooled each from a melt, at 10 K/ps from 1,900 to 700 K, at no pressure. 1 more of this film's cells was dropped for beginning to crystallise. r²SCAN relaxed the cells to zero pressure, though a cube keeps a shear stress of about 1 GPa, and aged them: it put a vacancy (neutral, and +2) or a proton at each O, or a hydride beside each metal atom, relaxed, undid that and relaxed again, and kept any form that was over 0.04 eV lower with no O–O or metal–metal bond. A wider search can still find lower ones. A sputtered or ALD film isn't made so, and its structure may differ.", "known_errors": "Against PySCF's r²SCAN with all electrons in 11 small molecules, the gradients at In, Ga and Zn were on average 10 to 12% too small with the usual potentials, and 2 to 4% with semicore ones, which free the next s and p shells. With either they were about 4% too small at O, and 3% too large at H. In four cells of amorphous InGaZnO₄, semicore potentials raised In's by 10%, Ga's by 9% and Zn's by 4%. No value here is corrected for that. In five defects' cells with the usual potentials, a cutoff of 600 eV or four k-points moved an element's in r²SCAN by under 1% on average. No larger cell was tried, and no second code has repeated a film.", "lab_check": "Against seven measured couplings of Zn, Ga and O in crystalline oxides and hydroxides, r²SCAN's median miss was 20%, which misses our bar of 15%, LAK's 20% and HSE06's 18%. r²SCAN's were 20 to 26% too small at three Ga, 43% at the one Zn, and up to 17% too large at three O. With semicore potentials, which we tried afterwards, its median miss was 18%. We found none at In or H, or in a film.", "series": "Quadrupole couplings: oxygen vacancies in amorphous In–Ga–Zn oxide (In:Ga:Zn = 5:1:6)", "cell": {"name": "cell 7, site 100", "atoms_with_no_defect": "In30 Ga6 Zn36 O90", "side_Å": 12.73, "film's_density_g/cm³": 6.14}, "charge": "+2", "metals_about_the_vacant_site_in_the_perfect_film": "In2Zn2", "atoms_within_4_Å_of_the_defect_or_described_below,_by_their_numbers_in_this_cell,_xyz_in_Å": "the vacant site: 0.00 0.00 0.00; Zn 59: -0.37 -1.13 1.76; In 23: 1.82 1.20 0.17; O 122: -0.72 -1.60 -1.34; In 14: -2.13 -0.09 -0.89; Zn 36: 1.18 -0.94 -1.86; O 78: 1.28 0.18 2.03; O 81: 1.29 1.00 -1.93; O 146: -2.33 -0.87 1.03; O 111: -1.58 1.87 -1.15; O 128: 2.80 -0.60 -0.38; O 104: -1.23 1.59 2.20; O 137: 0.94 -2.57 1.41; O 73: 0.75 3.01 0.25; Zn 50: 0.34 -3.14 -0.29; Zn 48: -0.39 1.75 -2.69; In 0: -1.30 2.96 0.69; Zn 54: 2.72 -1.58 1.49; Zn 62: 0.44 1.93 3.06; O 143: 1.80 -2.93 -1.64; O 155: -0.89 -0.97 3.61", "nuclei": [{"nucleus": "¹⁷O of atom 146", "is": "the most changed O within 4 Å", "neighbours_(and_how_many_O_each_metal_has)": "Zn at 2.00 Å (4 O), In at 2.09 Å (4 O), Zn at 2.11 Å (4 O), In at 2.30 Å (6 O)", "from_the_defect_Å": 2.69, "in_the_perfect_film": "Zn at 1.91 Å (4 O), In at 2.06 Å (5 O), In at 2.16 Å (6 O)", "moved_from_there_Å": 0.4, "in_the_perfect_film_in_r²SCAN": {"C_Q_MHz": 4.12, "η": 0.64}, "C_Q_MHz": {"r²SCAN": 3.03, "LAK": 2.76, "HSE06": 3.21}, "η": {"r²SCAN": 0.89, "LAK": 0.91, "HSE06": 0.87}}, {"nucleus": "¹¹⁵In of atom 23", "is": "the most changed metal within 4 Å", "neighbours": "O at 2.11, 2.11, 2.12, 2.18 and 2.18 Å; nearest metal Zn at 3.02 Å", "from_the_defect_Å": 2.19, "in_the_perfect_film": "O at 2.12, 2.12, 2.14, 2.18, 2.22 and 2.32 Å; nearest metal Zn at 2.94 Å", "moved_from_there_Å": 0.07, "in_the_perfect_film_in_r²SCAN": {"C_Q_MHz": 225, "η": 0.18}, "C_Q_MHz": {"r²SCAN": 242, "LAK": 239, "HSE06": 255}, "η": {"r²SCAN": 0.66, "LAK": 0.67, "HSE06": 0.66}}], "other_atoms_within_4_Å": {"columns": "the atom (and its neighbours), its distance from the defect in Å, C_Q in MHz in the perfect film in r²SCAN, the same here in r²SCAN, LAK and HSE06, and η here in r²SCAN", "rows": ["Zn 59 (4 O) 2.13 -32.3 -18.2 -18.6 -18.8 0.75", "O 122 (In2Zn2) 2.21 2.67 3.65 3.48 3.84 0.37", "In 14 (4 O, was 5 O) 2.31 -143 -216 -212 -230 0.62", "Zn 36 (5 O) 2.40 19.5 -18.9 -19.3 -19.4 0.95", "O 78 (In2Zn3, was In2Zn4) 2.41 2.09 -2.81 -2.70 -3.06 0.67", "O 81 (InZn3) 2.53 2.10 2.07 2.01 2.13 0.66", "O 111 (In2Zn, was In3Zn) 2.70 3.11 4.32 4.04 4.55 0.34", "O 128 (InZn3, was InZn2) 2.89 3.68 -2.86 -2.75 -2.95 0.56", "O 104 (In2Zn) 2.97 5.31 4.78 4.42 5.06 0.40", "O 137 (InZn3) 3.08 2.33 -1.64 -1.59 -1.69 1.00", "O 73 (In3Zn) 3.11 1.64 1.94 1.81 2.07 0.74", "Zn 50 (4 O) 3.17 -23.6 -27.2 -27.5 -28.4 0.96", "Zn 48 (4 O) 3.24 -12.8 18.3 18.7 18.7 0.27", "In 0 (5 O) 3.31 180 -100 -99 -104 0.59", "Zn 54 (5 O) 3.48 -6.7 10.9 11.4 11.2 0.24", "Zn 62 (4 O) 3.64 19.1 23.0 23.5 23.6 0.88", "O 143 (GaZn3) 3.80 -3.62 -3.37 -3.21 -3.49 0.77", "O 155 (In2Zn2) 3.84 3.58 2.82 2.60 3.02 0.64"]}, "run_times": ["r²SCAN ground state, with core levels and field gradients, in VASP, 2 runs (161 to 162 atoms): 623 to 732 s each on 16 vCPUs (AMD EPYC, Intel Xeon).", "LAK ground state, with core levels and field gradients, in VASP (161 atoms): 862 s on 16 vCPUs (AMD EPYC).", "HSE06 ground state, with core levels and field gradients, in VASP (161 atoms): 3,805 s on 16 vCPUs (AMD EPYC)."]}